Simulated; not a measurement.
{"formula": "La2SeS", "space_group": "Pmmn", "property": "optical response and colour of a metal", "method": {"name": "r²SCAN+rVV10", "program": "dft", "known_error": "In our tests on 21 metals, its reflectance near 633 nm missed the measured one by 4 percentage points in the median, but by 19 to 28 in copper, TiN and AuAl₂, and in an earlier test by 38 in VN."}, "notes": ["The spectrum is that of independent particles, without local fields or spin–orbit coupling. The free electrons' damping isn't calculated, but taken as 0.1 eV. The transitions between bands are smeared by 0.1 eV, and their lifetimes, which would smooth peaks and dips, are left out.", "A reflectance is a flat surface's at normal incidence, and the colour is that of its mirror reflection in daylight. They and ε are means over polarisations. The film is free-standing and has that mean ε, and the sunlight is AM1.5G. The sphere is far smaller than the wavelength, and a value for a range is a mean over photon energy. The dip is the lowest clear local minimum from 390 to 750 nm, and its place is only rough.", "r²SCAN+rVV10 misplaces the f levels of La, so the transitions from or to them are unreliable.", "The lowest plasmon is taken as the first energy at which ε₁ rises through zero with an ε₂ under 2, or under 5 if that zero is sharp. The strongest peak of energy loss can lie far higher. Over 8 eV ε₁ often grazes zero, so the plasmon can be many eV wide, and another zero could have counted. Its energy hasn't been tested against measurement."], "structure": {"origin_choice": 2, "cell": {"a": 4.211, "b": 5.979, "c": 8.473}, "sites": [["La", "2a", 0.25, 0.25, 0.1149], ["La", "2a", 0.25, 0.25, 0.6366], ["Se", "2b", 0.25, 0.75, 0.6244], ["S", "2b", 0.25, 0.75, 0.1242]], "relaxed_in": "r²SCAN+rVV10", "starting_structure": "a calculated one from the Alexandria database"}, "values": {"unscreened_plasma_energy_of_free_electrons_eV": 5.01, "least_unscreened_plasma_energy_over_polarisations_eV": 4.45, "polarisation_of_plasmon_and_onset": "along b", "lowest_plasmon_eV": 11.68, "interband_onset_eV": null, "reflectance_percent": {"450 nm": 21, "550 nm": 19, "633 nm": 54, "650 nm": 59}, "permittivity_at_633_nm": {"ε1": -2.4, "ε2": 2.1}, "dip_in_reflectance": {"wavelength_nm": 530, "reflectance_percent": 18}, "interband_ε2": {"0.5 eV": 24, "0.75 eV": 8.7, "1 eV": 4.3, "1.25 eV": 2.7, "1.5 eV": 2.4, "2 eV": 1.8, "3 eV": 2.0, "5 eV": 5.6}, "plasmonic_quality_−ε1/ε2_at_633_nm": 1.1, "colour_CIELAB": {"L*": 59, "a*": 25, "b*": 10, "C*": 27}, "sunlight_absorbed_by_an_opaque_piece_percent": 40, "daylight_through_a_10_nm_film_percent": 75, "width_of_hyperbolic_range_eV": 0.0, "absorption_of_a_small_sphere_in_water_um2_per_um3": {"400 to 700 nm": 41, "700 to 1350 nm": 14}, "mean_interband_ε2_from_800_to_2500_nm": 6.5}, "ground_state": {"method": "r²SCAN+rVV10", "program": "dft", "energy_above_hull_meV_per_atom": 9, "magnetic_order": "none"}, "notes_on_the_results": {"notes": ["The free electrons' plasma energy is 5.01 eV (5.1 along a, 5.4 along b and 4.4 along c). The plasmon is given for light polarised along b, where the crystal conducts best. That polarisation's ε₁ first rises through zero at 2.20 eV, but with an ε₂ of 2.4 that is too damped to count as a plasmon. With such a loss a zero counts only if its width is under a fifth of its energy, and this one's width is 0.59 eV. The lowest zero that is sharp, or has little loss, is the plasmon at 11.68 eV.", "Up to 8 eV, the mean ε₂ of the transitions between bands has local peaks of 3.7 at 2.6 eV and 9.0 at 6.0 eV. For light polarised along b, the ε₂ of the transitions between bands is already over 1 at 0.3 eV, the lowest energy that is looked at, so no onset is given. A clear window, in which it stays under 1 just above the plasmon, is looked for only where the plasmon lies under 5 eV.", "At 633 nm, depending on the polarisation, it reflects 55% along a, 52% along b and 54% along c, a contrast of 3 points.", "Between 0.5 and 5 eV, a small sphere of it in water absorbs with its most prominent peak at 1.89 eV, where its cross-section for each volume is 89 μm² per μm³ and ε is −3.2 + 2.1i for the polarisation that absorbs most. The sphere's plasmon needs ε₁ near −3.5 and a small ε₂.", "From 7.83 eV to 7.89 eV, ε₁ is negative for one polarisation and positive for another. But to count as hyperbolic it has to be larger in size than ε₂ in both, and no such range is 0.05 eV wide. Within that stretch it comes nearest at 7.86 eV, where ε is −0.01 + 7.8i along a, 0.30 + 7.9i along b and −0.28 + 8.1i along c.", "The remaining notes are on the crystal's structure and ground state.", "The crystal lies 9 meV per atom above another structure of this formula, one from Alexandria in space group R-3m."]}, "run_times": {"this_property": ["r²SCAN+rVV10 single point with independent-particle optics (8 atoms, 288 k-points, 144-point k-mesh for the optics, 153 bands, k·p interpolation between the k-points): 1.8 min on 4 vCPUs (AMD EPYC)."]}}